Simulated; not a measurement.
{"formula": "CaCo4Ga8", "space_group": "I4/mmm", "property": "relaxed structure and formation energy", "method": {"name": "r²SCAN", "program": "dft", "known_error": "On magnetic metals in our tests, it missed measured formation enthalpies by 0.08 eV per atom and volumes by 2% on average. Its competing phases and elements may have used any of our builds. Put on one zero, their energies agreed within 0.13 meV per atom in nine of ten, but about one magnetic run in fifty ended in another state."}, "notes": ["A learned potential took the relaxation's first steps, and DFT finished it. No distortion of lower symmetry was looked for, except any that an order of spins or orbitals brings, so the crystal may be unstable against one.", "The hull is built from a list of measured and predicted phases of these elements, in the same method. Most of those were relaxed by a learned potential and then loosely by DFT, which in a few left the potential's cell as it was.", "In our tests the cohesive energies of 22 transition metals missed by 0.4 eV per atom on average, and a compound carries its elements' errors in proportion.", "The states at the Fermi level are averaged over about 0.1 eV.", "A label such as Ga1 counts that element's sites, in the structure's order.", "The formation energy is relative to fcc Ca, ferromagnetic fcc Co (lower in r²SCAN than its usual form) and α-Ga.", "Our list of phases has no other structure of this formula, so none was compared.", "r²SCAN puts the magnetic metals Cr, Fe and Co too low in energy beside many of their compounds, so one that has been made can seem unstable, most of all where that element is among its competing phases. In our tests, the formation energies of CoSb, Co₂P, Zr₂Co, HfCo₂, FeGe, FeSi and Cr₃Si lay about 0.1 to 0.2 eV per atom above measured ones, but those of Pt's alloys with Cr or Fe (CrPt₃, FePt, FePt₃ and Fe₃Pt) lay about as far below.", "r²SCAN can give a metal moments that are too large, or that the real one lacks, and can choose the wrong order."], "caution": "Some of these results are doubtful; see the notes after them.", "values": {"formation_energy_eV_per_atom": -0.242, "energy_above_hull_meV_per_atom": 49, "cohesive_energy_eV_per_atom": 3.6, "band_gap_eV": 0.0, "states_at_fermi_level_per_eV_per_atom": 0.37, "unenhanced_sommerfeld_coefficient_mJ_per_K2_per_mol_of_atoms": 0.87, "density_g_per_cm3": 7.42, "volume_Å3_per_atom": 14.34, "magnetic_order": "antiferromagnetic", "kind_of_order_is_decided_in_this_method": true, "net_moment_μB_per_formula_unit": 0.0, "dimensions_of_bonding": 3, "is_polar": false, "nearest_neighbours_Å": {"Co–Ga": 2.49, "Ca–Ga": 2.88}, "neighbours": {"Ca": "12 Ga (4 at 2.88 and 8 at 3.26 Å) and 8 Co at 3.27 Å", "Co": "8 Ga (4 at 2.49 and 4 at 2.60 Å), 2 Co at 2.59 Å and 2 Ca at 3.27 Å [icosahedron]", "Ga1": "4 Co at 2.60 Å, 9 Ga (5 at 2.65 to 2.74 and 4 at 3.23 Å) and 1 Ca at 2.88 Å", "Ga2": "4 Co at 2.49 Å, 6 Ga (2 at 2.65, 2 at 2.74 and 2 at 2.80 Å) and 2 Ca at 3.26 Å [distorted icosahedron]"}, "lowest_mixture_of_other_formulas": [{"formula": "CoGa2", "space_group": "P4/mmm", "share_of_atoms": 0.462, "formation_energy_eV_per_atom": -0.204, "structure_is_by_analogy": true}, {"formula": "CoGa", "space_group": "Pm-3m", "share_of_atoms": 0.308, "formation_energy_eV_per_atom": -0.189, "structure_is_from": "the Materials Project"}, {"formula": "CaGa2", "space_group": "P6_3/mmc", "share_of_atoms": 0.231, "formation_energy_eV_per_atom": -0.601, "structure_is_from": "the Materials Project"}], "energy_above_that_mixture_meV_per_atom": 49}, "structure": {"cell": {"a": 8.492, "c": 5.171}, "sites": [["Ca", "2a", 0, 0, 0], ["Co", "8f", 0.25, 0.25, 0.25], ["Ga", "8i", 0.3391, 0, 0], ["Ga", "8j", 0.2668, 0.5, 0]], "relaxed_in": "r²SCAN", "before_relaxation": {"source": "a calculated one from the Alexandria database", "space_group": "I4/mmm", "cell": {"a": 8.529, "c": 5.197}, "sites": [["Ca", "2a", 0, 0, 0], ["Co", "8f", 0.25, 0.25, 0.25], ["Ga", "8i", 0.337, 0, 0], ["Ga", "8j", 0.2725, 0.5, 0]]}}, "notes_on_the_results": {"notes": ["Against the structure on which the magnetic orders were first compared, the lowest one's relaxation strains the crystal by up to 3.0% and shifts atoms by up to 0.06 Å."]}, "run_times": {"relaxation_and_ground_state": ["The learned potential PET-OMat, first guess at the structure, which DFT may not use (13 atoms): 10 s on 4 vCPUs (Intel Xeon).", "r²SCAN single point, 5 runs (13 atoms): from 10 s (160 k-points, light settings) to 33 s (160 k-points, spin-polarised, light settings) on 4 vCPUs (AMD EPYC), summing to 98 s.", "r²SCAN single point, 11 runs (spin-polarised): from 7 s (13 atoms, 160 k-points, light settings) to 55 s (26 atoms, 96 k-points, light settings) on 16 vCPUs, summing to 4.0 min.", "r²SCAN relaxation, 5 runs: from 12 s (13 atoms, 180 k-points, 6 steps) to 29 s (26 atoms, 90 k-points, spin-polarised, 6 steps) on 16 vCPUs (AMD EPYC), summing to 1.8 min.", "r²SCAN single point with band energies (26 atoms, 250 k-points, bands at 74 k-points, spin-polarised): 64 s on 16 vCPUs (AMD EPYC).", "Together these used 1.9 vCPU-hours."]}}